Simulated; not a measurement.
{"formula": "Sb4Se3S3", "space_group": "Pmc2_1", "property": "point defect", "of": {"defect": "N on Se's site", "site": ["Se", "2a", 0, 0.049, 0.6869]}, "method": {"name": "HSE06 supercell at one k-point, with the atoms held where r²SCAN+rVV10 left them after a search in PBEsol, and corrected for its size", "program": "VASP 6.6.1, with our DFT code for the band gap and the permittivities, and pydefect 0.10.1 for the correction", "known_error": "Only two deep acceptors' levels were checked, which were 0.06 and 0.13 eV deeper than measured."}, "notes": ["Charges from +3 to −1 were calculated, in a supercell of 60 atoms whose images lie 11.4 Å apart. There, at one mean-value k-point, away from Γ, VASP relaxed 20 defect structures with PBEsol, and then, with r²SCAN+rVV10, the best at each charge that the defect held. A relaxation stops, often at its first step in the second functional, once it is predicted to gain under 4 meV more in the first or 8 meV in the second, and that gain is counted. One that runs out of steps may have up to 50 meV left. The size correction (after Kumagai and Oba) uses a static permittivity of 12 to 130 by axis. Of three sites it is on the one that is lowest at a charge of −1, by 0.20 and 0.21 eV in PBEsol. Its other charges were started only there, and on another site its levels may differ.", "The remaining notes are on the crystal's structure and ground state.", "Without spin–orbit coupling, a narrow gap in r²SCAN+rVV10 of a compound of Sb, Te, Hg or Tl can be too wide as well as too narrow."], "caution": "Some of these results are doubtful; see the notes after them.", "structure": {"cell": {"a": 3.913, "b": 11.407, "c": 11.611}, "sites": [["Sb", "2a", 0, 0.0885, 0], ["Sb", "2a", 0, 0.2937, 0.3222], ["Sb", "2b", 0.5, 0.2098, 0.6225], ["Sb", "2b", 0.5, 0.4212, 0.9395], ["Se", "2a", 0, 0.049, 0.6869], ["Se", "2a", 0, 0.3815, 0.5285], ["Se", "2b", 0.5, 0.1233, 0.4152], ["S", "2a", 0, 0.3099, 0.8472], ["S", "2b", 0.5, 0.1968, 0.0932], ["S", "2b", 0.5, 0.4454, 0.2651]], "relaxed_in": "r²SCAN+rVV10", "starting_structure": "a calculated one from the Materials Project"}, "values": {"host_band_gap_eV": 1.49, "stable_charges": null, "transition_levels": [{"charges": "+3/-1", "above_valence_band_eV": null, "below_conduction_band_eV": null}]}, "ground_state": {"method": "r²SCAN+rVV10", "program": "our DFT code", "energy_above_hull_meV_per_atom": 7, "magnetic_order": "none"}, "notes_on_the_results": {"notes": ["VASP then ran HSE06 on four of the defect's structures and on the perfect cell, with the atoms held. Those are the states that were stable in r²SCAN or might become so, and the hybrid hasn't tested any other charge. The valence-band top is the perfect cell's highest level, moved by r²SCAN's step from its k-point to the true top, and the gap of 1.5 eV is HSE06's by our DFT code. These values leave out spin–orbit coupling, which narrows the ground state's gap by 0.05 eV.", "As the Fermi level rises through the gap, the defect's charge seems to go from +3 to −1. (+3/−1) isn't settled: at a charge of 0, no state was found that holds its hole, but with a calculated band mass of 11 free-electron masses that would be bound too tightly for a hydrogen-like model. The charge of +3 may not be stable at all, since the state at a charge of 0 may lie lower.", "Counting from the valence-band top, the study from r²SCAN+rVV10's energies, in the same gap, has (+3/−1) unsettled at 0.23 eV.", "At a charge of −1, it has 3 Sb at 2.10 to 2.13 Å, where Se had 3 Sb at 2.68 to 2.78 Å, and lies 0.6 Å off the site. At a charge of +3, it has 3 Sb at 2.09 to 2.14 Å, where Se had 3 Sb at 2.68 to 2.78 Å, and lies 0.7 Å off the site, and one S atom has moved 1.8 Å off its site, and two S have formed a bond of 2.06 Å.", "At a charge of +3 at least one starting structure didn't settle, or rearranged the whole cell, and is left out.", "These further numbers aren't settled. By HSE06's own states, at +3, +2, +1 and −1, (+3/−1) lies 0.29 eV above the valence-band top.", "No charge more positive than +3 was calculated, though it may reach one, so a level may be missing. Only the nearest neighbours are listed, so longer bonds may be left out."]}, "run_times": {"this_property": ["Our DFT code, r²SCAN single point, 2 runs (20 atoms): 11 s (20 k-points) and 1.7 min (90 k-points) on 4 vCPUs.", "Our DFT code, r²SCAN single point with band energies, 3 runs (20 atoms): from 8 s (48 k-points, bands at 4 k-points) to 37 s (20 k-points, bands at 60 k-points) on 16 vCPUs, summing to 73 s.", "Our DFT code, r²SCAN single point with band energies (20 atoms, 20 k-points, bands at 13 k-points): 23 s on 4 vCPUs (AMD EPYC 9R45).", "Our DFT code, HSE06 single point with band energies (20 atoms, 32 k-points, bands at 2 k-points): 2.9 min on 32 vCPUs (AMD EPYC).", "Our DFT code, r²SCAN DFPT Γ-point phonons, permittivity and Born charges with their ground state (20 atoms, 40 k-points, 160-point k-mesh for the density and further k-points of its own for the field's response): 13 s on one H100 GPU.", "Our DFT code, r²SCAN DFPT Γ-point phonons with their ground state (20 atoms, 162 k-points): 4.8 min on 16 vCPUs (AMD EPYC).", "pydefect, finite-size charge corrections, 28 runs: 2 to 9 s each on 4 vCPUs, summing to 92 s.", "Its runs, timed or not, include those on the perfect crystal, and the semilocal search for the defect's structures."]}}